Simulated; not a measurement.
{"series": "Exchange of hydroxide, oxide or water for L, with a charge of 0, to give Ge(IV) with 2 × L, at a net charge of 0", "what_changes": "the ligand L", "about": "These values are gathered from the members' own records, and the series may have further members that aren't given here. A pair of members is compared in the methods that have both. The methods disagree on it if two put it in opposite orders, each by more than any stated margin, and it's otherwise too close to tell if one is within that margin. Signs are counted likewise. A percentage is null where the mean size is within the margin. Agreement between methods doesn't show that they're right.", "quantities": [{"quantity": "log₁₀ K of exchange, with 12 outer waters", "methods_and_checks": ["Single points in def2-TZVPD and SMD water, with any CCSD(T) in a local approximation (DLPNO) and near its basis limit, on B3LYP-D4's structures and vibrations of the lowest forms that a learned potential proposed, at 25 °C. Any CCSD(T) has ωB97M-V's outer waters. All methods share their arrangements, which scatter by about 6 kJ/mol a solute, so small differences between members may be chance. We found too few measured constants of this sort to check it. As a rough guide, this is the check of our binding constants. Against 553 binding constants that were measured, or follow from measured constants, ωB97M-V's values with 12 outer waters were 2.5 powers of ten off on average (50% of their mean size), with a mean error of +1.8."]}, {"quantity": "log₁₀ K of exchange, with no outer waters", "methods_and_checks": ["Single points in def2-TZVPD and SMD water, with any CCSD(T) in a local approximation (DLPNO) and near its basis limit, on B3LYP-D4's structures and vibrations of the lowest forms that a learned potential proposed, at 25 °C. Each species' form was chosen by ωB97M-V, allowing for outer waters, and so needn't be its lowest without them, or in another method. We found too few measured constants of this sort to check it. As a rough guide, this is the check of our binding constants. Against 553 binding constants that were measured, or follow from measured constants, ωB97M-V's values with no outer waters were 9.3 powers of ten off on average (185% of their mean size), with a mean error of +9.3."], "members": [{"member": "acetate, as C₂H₄O₂", "note": "[Ge(C₂H₃O₂)(OH)₃(H₂O)] + C₂H₄O₂ ⇌ [Ge(C₂H₃O₂)(C₂H₄O₂)(OH)₃] + H₂O.", "ωB97M-V": -0.1, "PBE0-D3(BJ)": 0.5, "r²SCAN-D4": 0.4, "LC-ωPBE-D3(BJ)": 0.1, "CCSD(T)": -0.6}, {"member": "catecholate, as C₆H₆O₂", "note": "[Ge(C₆H₄O₂)(OH)₂(H₂O)] + C₆H₆O₂ ⇌ [Ge(C₆H₄O₂)₂(H₂O)₂] + H₂O.", "ωB97M-V": -1.2, "PBE0-D3(BJ)": -1.8, "r²SCAN-D4": -0.6, "LC-ωPBE-D3(BJ)": -1.6}, {"member": "fluoride, as HF", "note": "[GeF(OH)₃(H₂O)] + HF ⇌ [GeF₂(OH)₂(H₂O)₂].", "ωB97M-V": 0.8, "PBE0-D3(BJ)": -0.2, "r²SCAN-D4": 1.8, "LC-ωPBE-D3(BJ)": -0.1, "CCSD(T)": -2.3}, {"member": "glycinate, as C₂H₅NO₂", "note": "[Ge(C₂H₄NO₂)(OH)₃(H₂O)] + C₂H₅NO₂ ⇌ [Ge(C₂H₄NO₂)₂(OH)₂] + 2 H₂O.", "ωB97M-V": 8.0, "PBE0-D3(BJ)": 8.3, "r²SCAN-D4": 7.2, "LC-ωPBE-D3(BJ)": 9.1, "CCSD(T)": 8.3}, {"member": "malonate, as C₃H₄O₄", "note": "[Ge(C₃H₃O₄)(OH)₃] + C₃H₄O₄ ⇌ [Ge(C₃H₂O₄)₂(H₂O)₂] + H₂O.", "ωB97M-V": -2.7, "PBE0-D3(BJ)": -2.9, "r²SCAN-D4": -1.2, "LC-ωPBE-D3(BJ)": -2.7}, {"member": "oxalate, as C₂H₂O₄", "note": "[Ge(C₂O₄)(OH)₂(H₂O)₂] + C₂H₂O₄ ⇌ [Ge(C₂O₄)₂(H₂O)₂] + 2 H₂O.", "ωB97M-V": 3.2, "PBE0-D3(BJ)": 3.5, "r²SCAN-D4": 2.9, "LC-ωPBE-D3(BJ)": 4.2, "CCSD(T)": 4.3}, {"member": "peroxide, as H₂O₂", "note": "[Ge(HO₂)(OH)₃(H₂O)] + H₂O₂ ⇌ [Ge(HO₂)₂(OH)₂(H₂O)] + H₂O.", "ωB97M-V": -3.3, "PBE0-D3(BJ)": -2.8, "r²SCAN-D4": -1.9, "LC-ωPBE-D3(BJ)": -3.5, "CCSD(T)": -3.5}, {"member": "phosphate, as H₃PO₄", "note": "[Ge(H₂PO₄)(OH)₃(H₂O)] + H₃PO₄ ⇌ [Ge(H₂PO₄)₂(OH)₂(H₂O)] + H₂O. Its record lists a doubt.", "ωB97M-V": 0.7, "PBE0-D3(BJ)": 1.4, "r²SCAN-D4": 1.2, "LC-ωPBE-D3(BJ)": 1.1, "CCSD(T)": 0.3}, {"member": "silicate, as H₄SiO₄", "note": "[Ge(H₃SiO₄)(OH)₃] + H₄SiO₄ ⇌ [Ge(H₃SiO₄)₂(OH)₂] + H₂O.", "ωB97M-V": -0.2, "PBE0-D3(BJ)": 0.0, "r²SCAN-D4": -0.1, "LC-ωPBE-D3(BJ)": 0.1, "CCSD(T)": -0.4}], "agreement": {"margin": 0.5, "all methods": {"on_each_member's_sign": {"agree": 5, "disagree": 1, "too_close_to_tell": 3}, "on_each_pair's_order": {"agree": 30, "disagree": 3, "too_close_to_tell": 3}}, "PBE0-D3(BJ) against ωB97M-V": {"on_each_member's_sign": {"agree": 6, "disagree": 0, "too_close_to_tell": 3}, "on_each_pair's_order": {"agree": 31, "disagree": 1, "too_close_to_tell": 4}, "mean_difference": 0.0889, "mean_absolute_difference_as_percent_of_the_mean_size": 21.8, "mean_absolute_difference_in_changes_between_members_as_percent_of_their_mean_size": 17.6}, "r²SCAN-D4 against ωB97M-V": {"on_each_member's_sign": {"agree": 7, "disagree": 0, "too_close_to_tell": 2}, "on_each_pair's_order": {"agree": 33, "disagree": 0, "too_close_to_tell": 3}, "mean_difference": 0.5, "mean_absolute_difference_as_percent_of_the_mean_size": 33.2, "mean_absolute_difference_in_changes_between_members_as_percent_of_their_mean_size": 23.9}, "LC-ωPBE-D3(BJ) against ωB97M-V": {"on_each_member's_sign": {"agree": 6, "disagree": 0, "too_close_to_tell": 3}, "on_each_pair's_order": {"agree": 32, "disagree": 0, "too_close_to_tell": 4}, "mean_difference": 0.167, "mean_absolute_difference_as_percent_of_the_mean_size": 22.3, "mean_absolute_difference_in_changes_between_members_as_percent_of_their_mean_size": 20.2}, "CCSD(T) against ωB97M-V": {"on_each_member's_sign": {"agree": 3, "disagree": 1, "too_close_to_tell": 3}, "on_each_pair's_order": {"agree": 17, "disagree": 2, "too_close_to_tell": 2}, "mean_difference": -0.429, "mean_absolute_difference_as_percent_of_the_mean_size": 35.6, "mean_absolute_difference_in_changes_between_members_as_percent_of_their_mean_size": 34.6}}}, {"quantity": "the product's shortest bond from the centre to that ligand, in Å", "methods_and_checks": ["B3LYP-D4 in C-PCM water, with no outer waters. Each species' form was chosen by ωB97M-V, allowing for outer waters, and so needn't be its lowest without them, or in another method."], "members": [{"member": "acetate, as C₂H₄O₂", "note": "In [Ge(C₂H₃O₂)(C₂H₄O₂)(OH)₃].", "B3LYP-D4": 1.89}, {"member": "catecholate, as C₆H₆O₂", "note": "In [Ge(C₆H₄O₂)₂(H₂O)₂].", "B3LYP-D4": 1.852}, {"member": "fluoride, as HF", "note": "In [GeF₂(OH)₂(H₂O)₂].", "B3LYP-D4": 1.814}, {"member": "glycinate, as C₂H₅NO₂", "note": "In [Ge(C₂H₄NO₂)₂(OH)₂].", "B3LYP-D4": 1.969}, {"member": "malonate, as C₃H₄O₄", "note": "In [Ge(C₃H₂O₄)₂(H₂O)₂].", "B3LYP-D4": 1.855}, {"member": "oxalate, as C₂H₂O₄", "note": "In [Ge(C₂O₄)₂(H₂O)₂].", "B3LYP-D4": 1.865}, {"member": "peroxide, as H₂O₂", "note": "In [Ge(HO₂)₂(OH)₂(H₂O)].", "B3LYP-D4": 1.849}, {"member": "phosphate, as H₃PO₄", "note": "In [Ge(H₂PO₄)₂(OH)₂(H₂O)].", "B3LYP-D4": 1.826}, {"member": "silicate, as H₄SiO₄", "note": "In [Ge(H₃SiO₄)₂(OH)₂].", "B3LYP-D4": 1.765}]}]}